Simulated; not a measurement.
{"formula": "BaSrO2", "space_group": "R-3m", "property": "Bader charges", "method": {"name": "r²SCAN, with Bader's analysis of the density", "program": "our DFT code", "known_error": "In our tests on over 100 crystals, our DFT code's and VASP's mean charges of an element differed by 0.01 e in the median, and by about 0.3 e at most, in perchlorates, where our DFT code's match a calculation with all the electrons."}, "notes": ["A Bader charge is not an oxidation state: in a salt it's usually smaller, and in an alloy it also counts how the atoms share the space.", "Our own script averages the atoms' charges, and gives any maximum of the density on a bond between two like atoms of a non-metal or metalloid to those atoms.", "The remaining notes are on the crystal's structure and ground state.", "The gap in r²SCAN is typically 20 to 30% too narrow, by our tests."], "caution": "The crystal's structure or ground state is in some doubt; see the notes after the results.", "structure": {"cell": {"a": 3.775, "c": 18.621}, "sites": [["Ba", "3a", 0, 0, 0], ["Sr", "3b", 0, 0, 0.5], ["O", "6c", 0, 0, 0.2448]], "relaxed_in": "r²SCAN", "starting_structure": "a calculated one from the Materials Project"}, "values": {"mean_charges_e": {"Ba": 1.46, "Sr": 1.55, "O": -1.5}, "mean_basin_volumes_Å3": {"Ba": 24.0, "Sr": 17.6, "O": 17.5}}, "ground_state": {"method": "r²SCAN", "program": "our DFT code", "energy_above_hull_meV_per_atom": 23, "magnetic_order": "none"}, "notes_on_the_results": {"notes": ["The remaining notes are on the crystal's structure and ground state.", "Learned potentials relaxed some other structures of this formula and put them higher, and DFT didn't calculate them, so one may still be lower."]}, "run_times": {"this_property": ["Our DFT code, r²SCAN single point with Bader charges (4 atoms, 500 k-points): 4 s on 4 vCPUs (AMD EPYC)."]}}